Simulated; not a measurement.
{"formula": "LaMgFe2Al7", "space_group": "Pbam", "property": "relaxed structure and formation energy", "method": {"name": "r²SCAN", "program": "dft", "known_error": "On magnetic metals in our tests, it missed measured formation enthalpies by 0.08 eV per atom and volumes by 2% on average. Its competing phases and elements may have used one too. Put on one zero, their energies agreed within 0.13 meV per atom in nine of ten, but about one magnetic run in fifty ended in another state."}, "notes": ["A learned potential took the relaxation's first steps, and DFT finished it. No distortion of lower symmetry was looked for, except any that an order of spins or orbitals brings, so the crystal may be unstable against one.", "The hull is built from a list of measured and predicted phases of these elements, in the same method. Most of those were relaxed by a learned potential and then loosely by DFT, which in a few left the potential's cell as it was.", "In our tests the cohesive energies of 22 transition metals missed by 0.4 eV per atom on average, and a compound carries its elements' errors in proportion.", "The states at the Fermi level are averaged over about 0.1 eV.", "A label such as Fe1 counts that element's sites, in the structure's order.", "Our list of phases has no other structure of this formula, so none was compared.", "r²SCAN puts the magnetic metals Cr, Fe and Co too low in energy beside many of their compounds, so one that has been made can seem unstable, most of all where that element is among its competing phases. In our tests, the formation energies of CoSb, Co₂P, Zr₂Co, HfCo₂, FeGe, FeSi and Cr₃Si lay about 0.1 to 0.2 eV per atom above measured ones, but those of Pt's alloys with Cr or Fe (CrPt₃, FePt, FePt₃ and Fe₃Pt) lay about as far below.", "r²SCAN can give a metal moments that are too large, or that the real one lacks, and can choose the wrong order."], "values": {"formation_energy_eV_per_atom": -0.315, "energy_above_hull_meV_per_atom": 10, "cohesive_energy_eV_per_atom": 3.96, "band_gap_eV": 0.0, "states_at_fermi_level_per_eV_per_atom": 0.4, "unenhanced_sommerfeld_coefficient_mJ_per_K2_per_mol_of_atoms": 0.94, "density_g_per_cm3": 4.07, "volume_Å3_per_atom": 17.22, "magnetic_order": "antiferromagnetic", "kind_of_order_is_decided_in_this_method": true, "net_moment_μB_per_formula_unit": 0.0, "dimensions_of_bonding": 3, "is_polar": false, "nearest_neighbours_Å": {"Fe–Al": 2.31, "Mg–Fe": 2.61, "La–Al": 3.2}, "neighbours": {"La": "13 Al at 3.20 to 3.44 Å, 2 Mg at 3.93 and 3.97 Å, 2 La at 4.03 Å and 5 Fe at 4.04 to 4.19 Å", "Mg": "3 Fe (1 at 2.61 and 2 at 2.69 Å) and 10 Al at 3.05 to 3.17 Å", "Fe1": "7 Al at 2.36 to 2.61 Å, 2 Mg at 2.69 Å and 1 Fe at 2.71 Å", "Fe2": "8 Al at 2.31 to 2.56 Å and 1 Mg at 2.61 Å", "Al1 and Al3": "2 Fe at 2.31 to 2.36 Å (177 to 180° apart), 8 Al at 2.82 to 2.92 Å and 2 La at 3.33 to 3.44 Å", "Al2": "4 Fe at 2.43 Å, 4 Al at 2.65 Å and 4 Mg at 3.07 Å", "Al4": "2 Fe at 2.54 Å, 8 Al at 2.69 to 3.04 Å and 2 La at 3.20 Å [distorted cuboctahedron]", "Al5, Al6, Al7 and Al8": "2 Fe at 2.54 to 2.61 Å, 6 Al at 2.65 to 3.12 Å, 2 Mg at 3.05 to 3.17 Å and 2 La at 3.23 to 3.27 Å"}, "lowest_mixture_of_other_formulas": [{"formula": "LaFe2Al8", "space_group": "Pbam", "share_of_atoms": 0.6, "formation_energy_eV_per_atom": -0.352, "structure_is_from": "the Materials Project"}, {"formula": "LaFe4Al8", "space_group": "I4/mmm", "share_of_atoms": 0.236, "formation_energy_eV_per_atom": -0.335, "structure_is_from": "the Materials Project"}, {"formula": "Mg", "share_of_atoms": 0.091}, {"formula": "LaAl3", "space_group": "P6_3/mmc", "share_of_atoms": 0.073, "formation_energy_eV_per_atom": -0.481, "structure_is_from": "the Materials Project"}], "energy_above_that_mixture_meV_per_atom": 10}, "structure": {"cell": {"a": 12.929, "b": 14.544, "c": 4.029}, "sites": [["La", "4g", 0.163, 0.1812, 0], ["Mg", "4g", 0.171, 0.4512, 0], ["Fe", "4g", 0.0319, 0.5886, 0], ["Fe", "4g", 0.1366, 0.8971, 0], ["Al", "2a", 0, 0, 0], ["Al", "2d", 0, 0.5, 0.5], ["Al", "4g", 0.0889, 0.7429, 0], ["Al", "4h", 0.0215, 0.866, 0.5], ["Al", "4h", 0.0496, 0.3229, 0.5], ["Al", "4h", 0.1549, 0.619, 0.5], ["Al", "4h", 0.1621, 0.0038, 0.5], ["Al", "4h", 0.2242, 0.8245, 0.5]], "relaxed_in": "r²SCAN", "before_relaxation": {"source": "a calculated one from the Materials Project", "space_group": "Pbam", "cell": {"a": 12.985, "b": 14.478, "c": 4.02}, "sites": [["La", "4g", 0.1604, 0.1808, 0], ["Mg", "4g", 0.1677, 0.4524, 0], ["Fe", "4g", 0.0338, 0.5914, 0], ["Fe", "4g", 0.1395, 0.8996, 0], ["Al", "2a", 0, 0, 0], ["Al", "2d", 0, 0.5, 0.5], ["Al", "4g", 0.0932, 0.7447, 0], ["Al", "4h", 0.026, 0.867, 0.5], ["Al", "4h", 0.0474, 0.3221, 0.5], ["Al", "4h", 0.1565, 0.62, 0.5], ["Al", "4h", 0.1654, 0.0053, 0.5], ["Al", "4h", 0.2292, 0.8274, 0.5]]}}, "notes_on_the_results": {"notes": ["The formation energy is relative to double hcp La, hcp Mg, ferromagnetic bcc Fe and fcc Al.", "The relaxed crystal is itself among the listed phases, one from the Materials Project, and the Materials Project or the COD lists a sample in its space group."]}, "run_times": {"relaxation_and_ground_state": ["The learned potential PET-OMat, first guess at the structure, which DFT may not use (44 atoms): 11 s on 4 vCPUs (AMD EPYC).", "r²SCAN single point, 32 runs (spin-polarised): from 1.9 min (88 atoms, 45 k-points, light settings) to 29 min (44 atoms, 56 k-points, light settings) on 16 vCPUs, summing to 7.9 h.", "r²SCAN single point, 4 runs (88 atoms, 45 k-points, spin-polarised, light settings): 89 s to 12 min each on 32 vCPUs (AMD EPYC), summing to 31 min.", "r²SCAN relaxation, with its SCF unconverged, 2 runs (44 atoms, 81 k-points, spin-polarised): 3.4 to 4.9 min each on 16 vCPUs (AMD EPYC).", "r²SCAN relaxation, 2 runs (44 atoms, 81 k-points, spin-polarised): 17 min (5 steps) and 22 min (6 steps) on 32 vCPUs (AMD EPYC).", "r²SCAN single point, 20 runs: from 17 s (44 atoms, 56 k-points, light settings) to 2.0 min (44 atoms, 81 k-points, spin-polarised, light settings) on 16 vCPUs, summing to 22 min.", "r²SCAN single point, with its SCF unconverged, 3 runs (88 atoms, 45 k-points, spin-polarised, light settings): 5.3 to 12 min each on 16 vCPUs, summing to 25 min.", "r²SCAN relaxation, 2 runs (spin-polarised): 93 s (88 atoms, 45 k-points, 5 steps) and 2.0 min (44 atoms, 60 k-points, 7 steps) on 16 vCPUs (AMD EPYC).", "r²SCAN single point with band energies (88 atoms, 60 k-points, bands at 54 k-points, spin-polarised): 4.8 min on 16 vCPUs (AMD EPYC).", "Together these used 180 vCPU-hours."]}}